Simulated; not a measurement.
{"formula": "Ba2Ag5Ga3", "space_group": "P-4m2", "property": "Bader charges", "method": {"name": "r²SCAN, with Bader's analysis of the density", "program": "our DFT code", "known_error": "In our tests on over 100 crystals, our DFT code's and VASP's mean charges of an element differed by 0.01 e in the median, and by about 0.3 e at most, in perchlorates, where our DFT code's match a calculation with all the electrons."}, "notes": ["Sites are numbered by element in the order of the structure's list, and are given only where an element's atoms differ by 0.05 e or more.", "A Bader charge is not an oxidation state: in a salt it's usually smaller, and in an alloy it also counts how the atoms share the space.", "Our own script averages the atoms' charges, and gives any maximum of the density on a bond between two like atoms of a non-metal or metalloid to those atoms.", "Electrons between the atoms, as in an electride, count as an atom's unless the density has a maximum there."], "structure": {"cell": {"a": 4.566, "c": 11.342}, "sites": [["Ba", "2g", 0, 0.5, 0.2532], ["Ag", "1a", 0, 0, 0], ["Ag", "1b", 0.5, 0.5, 0], ["Ag", "1c", 0.5, 0.5, 0.5], ["Ag", "2g", 0, 0.5, 0.8572], ["Ga", "1d", 0, 0, 0.5], ["Ga", "2g", 0, 0.5, 0.6231]], "relaxed_in": "r²SCAN", "starting_structure": "a calculated one from the Alexandria database"}, "values": {"mean_charges_e": {"Ba": 1.28, "Ag": -0.38, "Ga": -0.22}, "charges_of_unlike_sites_e": {"Ag1": -0.26, "Ag2": -0.27, "Ag3": -0.49, "Ag4": -0.43}, "mean_basin_volumes_Å3": {"Ba": 26.9, "Ag": 23.7, "Ga": 21.5}}, "ground_state": {"method": "r²SCAN", "program": "our DFT code", "energy_above_hull_meV_per_atom": 24, "magnetic_order": "none"}, "run_times": {"this_property": ["Our DFT code, r²SCAN single point with Bader charges (10 atoms, 384 k-points): 37 s on 4 vCPUs (AMD EPYC)."]}}